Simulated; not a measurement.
{"formula": "Pd2MnAl", "space_group": "Fm-3m", "property": "core-level shift in X-ray photoemission", "of": {"line": "Mn 2p", "reference": "ferromagnetic MnP, in space group 62"}, "method": {"name": "r²SCAN without spin–orbit coupling, with a core electron lifted to the Fermi level on one atom in a supercell of 32 atoms, and the valence electrons relaxed (ΔSCF). Our own script subtracts the reference crystal's result", "program": "VASP 6.6.1", "known_error": "Our only tests on magnets were ten lines of Fe, Co, Ni, NiO, Co₃Sn₂S₂, CuBi₂O₄ and VN (to which r²SCAN gives moments), of which divalent Cu's lay 1.5 eV below the measured one, and the others from 0.7 below to 0.4 above, while in ionic oxides without moments most lines were about 1 eV too high."}, "notes": ["A positive shift is a higher binding energy than the reference's. The initial-state part is from the level's depth in the ground state, and the screening part is positive where the hole is screened less well than in the reference. Satellites, vibrations and surfaces are left out.", "The level's depth is from the crystal's own cell, and the screening part from two runs of the supercell with the same settings, with the hole and without. There the hole's atom is a species of its own, and the others may have softer PAW files.", "The reference was calculated at its measured structure.", "The remaining notes are on the crystal's structure and ground state.", "r²SCAN can give a metal moments that are too large, or that the real one lacks, and can choose the wrong order."], "caution": "The crystal's structure or ground state is in some doubt; see the notes after the results.", "structure": {"cell": {"a": 6.151}, "sites": [["Pd", "8c", 0.25, 0.25, 0.25], ["Mn", "4a", 0, 0, 0], ["Al", "4b", 0.5, 0.5, 0.5]], "relaxed_in": "r²SCAN", "starting_structure": "a calculated one from the Materials Project"}, "values": {"binding_energy_from_the_fermi_level_eV": 638.98, "binding_energy_shift_eV": 0.28, "initial_state_part_eV": -0.44, "screening_part_eV": 0.72, "counted_from": "the Fermi level", "reference_counted_from": "the Fermi level"}, "ground_state": {"method": "r²SCAN", "program": "our DFT code", "energy_above_hull_meV_per_atom": 17, "magnetic_order": "ferromagnetic", "kind_of_order_is_decided_in_this_method": false}, "notes_on_the_results": {"notes": ["The spins were started in the crystal's ferromagnetic order. The calculated moment on Mn, if it is real, would split the line into a multiplet. That is left out, since the level is averaged over both spins, so a spectrum's tallest peak may lie elsewhere. The hole changes its atom's valence moment from 4.1 to 3.2 μB. A real line then has satellites, and this is the energy of its best screened part.", "In the reference, the hole changes its atom's moment from 1.9 to 0.3 μB, which is part of the screening there.", "The remaining notes are on the crystal's structure and ground state.", "The magnetic order is undecided, since the lowest states are too close to rank with confidence."]}, "run_times": {"this_property": ["VASP, r²SCAN ground state with its core levels, 2 runs (spin-polarised): 83 s (4 atoms, 15×15×15 k-mesh) and 4.5 min (8 atoms, 896 k-points) on 16 vCPUs.", "VASP, r²SCAN ΔSCF core-level binding energy from a ground state and a core-hole run, 2 runs (32 atoms, 4×4×4 k-mesh, spin-polarised): 39 to 50 min each on 16 vCPUs.", "Together these used 25 vCPU-hours.", "Its runs, timed or not, include those on its reference."]}}